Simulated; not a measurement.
{"formula": "K2NaRhH6", "space_group": "P-3m1", "property": "spin–orbit splittings at the band edges", "method": {"name": "r²SCAN with spin–orbit coupling", "program": "dft", "known_error": "In our tests on 11 semiconductors with no atom heavier than tellurium, r²SCAN's split-off energies were typically 5% under the measured ones (in Carrier and Wei, arXiv:cond-mat/0403409), while its gaps are usually too narrow, and its spin splittings have had only one test against measurement (Sakano et al., arXiv:1205.3005)."}, "notes": ["The bands, and so the gap, were made self-consistent with spin–orbit coupling, with no atom moved.", "The crystal has an inversion, which with time reversal keeps every level twofold, so no band's spins are split.", "The remaining notes are on the crystal's structure and ground state.", "The gap in r²SCAN is typically 20 to 30% too narrow, by our tests."], "structure": {"cell": {"a": 5.821, "c": 5.624}, "sites": [["K", "2d", "1/3", "2/3", 0.345], ["Na", "1a", 0, 0, 0], ["Rh", "1b", 0, 0, 0.5], ["H", "6i", 0.1357, 0.8643, 0.6709]], "relaxed_in": "r²SCAN", "starting_structure": "a calculated one from the Alexandria database"}, "values": {"r²SCAN_gap_without_the_coupling_eV": 3.3, "r²SCAN_gap_with_the_coupling_eV": 3.19, "valence_top_at": "A", "conduction_bottom_at": "L", "valence_spin_splitting_meV": 0, "valence_spin_splitting_coefficient_α_eV_Å": 0, "conduction_spin_splitting_meV": 0, "conduction_spin_splitting_coefficient_α_eV_Å": 0}, "ground_state": {"method": "r²SCAN", "program": "dft", "energy_above_hull_meV_per_atom": 1, "magnetic_order": "none"}, "notes_on_the_results": {"notes": ["Without the coupling, the valence edge at Γ has three levels within 242 meV. With it, the second pair of levels there lies 174 meV lower than the first, and the third 372 meV lower. The closest fit to one threefold level has a split-off energy of 215 meV, with the reverse of the coupling's sign in p orbitals. That doesn't count as a value, since unrelated levels can fit an energy so far under their spread by chance.", "Without the coupling, the conduction edge isn't a threefold level that lies clear of the other bands, so it gets no split-off energy."]}, "run_times": {"this_property": ["r²SCAN+SOC single point with band energies (10 atoms, 4×4×4 k-mesh, with a search for the band edges over many further k-points): 6 s on 16 vCPUs (Intel Xeon)."]}}